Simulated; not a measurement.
{"title": "In in place of Si, by its depth in Si(001)-2×1, with its top layer of As", "sort": "surface segregation", "process": "epitaxy on Si from the vapour, or its doping, pretreatment or contamination", "equation": "In (deep) + Si (shallow) → In (shallow) + Si (deep)", "surface": "Si(001)-2×1, with its top layer of As: rows of dimers, eight to a cell. It is clean.", "series": [{"series": "surface segregation, as the dopant changes (crystal: Si; face: (001)-2×1; cover: none; top layers: with its top layer of As; where the dopant replaces only Si, whose outermost layer is the buried second one)", "what_changes": "the dopant", "here": "In"}, {"series": "surface segregation, as the top layers change (dopant: In; crystal: Si; face: (001)-2×1; cover: none)", "what_changes": "the top layers", "here": "with its top layer of As, where the dopant replaces only Si, whose outermost layer is the buried second one"}], "method": {"slab": "The slab has 14 atomic layers, and was built at the bulk's r²SCAN+rVV10 lattice constants. Its lowest two layers are held, as is the underside's ending of H. The top's reconstruction and cover were chosen, and weren't tested against others. The dopant was relaxed from the lattice's sites. No other form, such as an interstitial, was searched for. For this record DFT relaxed all but the 64 held atoms of the slab's 256 (InSi₂₀₇As₁₆H₃₂), in a periodic cell of 15.37 by 15.37 Å at 90° (2.36 nm²) that is 32.5 Å high.", "dft": "Plane-wave PAW DFT in our DFT code, with a cutoff of 510 eV (around which the plane waves fade out), the single k-point (0.25, 0.25), Gaussian smearing of 0.02 eV and a dipole correction. Structures were converged on r²SCAN+rVV10's own forces, to 0.03 eV/Å unless a doubt says otherwise, by our optimiser, in which a learned potential only chooses the next point. Each energy is then a single point with a search for lower electronic states, magnetic ones included. The values in HSE06-D3(BJ), rev-vdW-DF2 and RPBE are such single points on r²SCAN+rVV10's structures, and not those methods' own minima or saddles. RPBE has no dispersion term, so can put a state that dispersion binds, as it does a large adsorbed molecule, far too high.", "search": "Each slab was relaxed by DFT from the built lattice, with no search for rebuilt forms, so a lower form may exist.", "warnings": "The optimiser's points go through the program's interface for dynamics, which can warn of a trajectory's energy whenever the search jumps to an unrelated structure. A real change of electronic state at a given structure shows against its single point, and is then listed as a doubt."}, "known_errors": ["This sort of step missed our check against measurements. Against 6 measured segregation enthalpies on Si(001) and Ge(001), r²SCAN+rVV10 was off by 0.29 eV on average (53% of their mean size), and too low in 4. On the same structures the error was 0.30 eV (53%) in HSE06-D3(BJ), 0.26 eV (47%) in rev-vdW-DF2, 0.28 eV (51%) in RPBE. Of 9 differences over 0.3 eV between those cases, r²SCAN+rVV10 had the right sign in 8, and was off by 0.39 eV (72%) on average. The references are all one laboratory's, from growth that may not have reached equilibrium, and no compound was checked.", "On our structures, mostly of non-metals, VASP's single points repeated 133 of r²SCAN+rVV10's barriers to 0.008 eV on average (1% of their mean size), and 159 reaction energies to 0.012 eV (1%). A finer k-mesh moved such values by under 0.01 eV on average (under 1%), and by 0.17 eV at most.", "Segregation energies can depend more on the k-mesh than that average, where the dopant gives a carrier. A dopant can also give its carrier to the surface's own states, and its energy then needn't have levelled off by the deep reference's layer.", "Energies are electronic ones, extrapolated to no smearing, with no zero-point, thermal or entropy terms and no spin–orbit coupling. They hold for this slab and coverage, and the slab's size wasn't varied for this case."], "doubts": ["Some of these results are doubtful; see the notes after them."], "values": [{"quantity": "segregation energy to the second atomic layer", "definition": "The neutral slab's energy with the In atom there, less that with it in the ninth atomic layer, so it's negative where the shallower site is favoured. There is one In atom to 236 Å² of the face, so neither state is the dilute bulk's.", "eV": {"r²SCAN+rVV10": -0.88, "HSE06-D3(BJ)": -0.94, "rev-vdW-DF2": -0.79, "RPBE": -0.8}, "agreement": "The slab's 3 methods with dispersion agree on the sign, and span 0.15 eV, or 17% of r²SCAN+rVV10's value. RPBE, without dispersion, has the same sign as r²SCAN+rVV10."}, {"quantity": "segregation energy to the third atomic layer (between the dimer rows)", "definition": "As for the value before, at this site.", "eV": {"r²SCAN+rVV10": -0.56, "HSE06-D3(BJ)": -0.54, "rev-vdW-DF2": -0.54, "RPBE": -0.57}, "agreement": "The slab's 3 methods with dispersion agree on the sign, and span 0.02 eV, or 4% of r²SCAN+rVV10's value. RPBE, without dispersion, has the same sign as r²SCAN+rVV10."}, {"quantity": "segregation energy to the third atomic layer (under a dimer row)", "definition": "As for the value before, at this site.", "eV": {"r²SCAN+rVV10": 0.28, "HSE06-D3(BJ)": 0.28, "rev-vdW-DF2": 0.26, "RPBE": 0.27}, "agreement": "The slab's 3 methods with dispersion agree on the sign, and span 0.02 eV, or 7% of r²SCAN+rVV10's value. RPBE, without dispersion, has the same sign as r²SCAN+rVV10."}, {"quantity": "segregation energy to the fourth atomic layer (between the dimer rows)", "definition": "As for the value before, at this site.", "eV": {"r²SCAN+rVV10": -0.33, "HSE06-D3(BJ)": -0.3, "rev-vdW-DF2": -0.31, "RPBE": -0.35}, "agreement": "The slab's 3 methods with dispersion agree on the sign, and span 0.03 eV, or 9% of r²SCAN+rVV10's value. RPBE, without dispersion, has the same sign as r²SCAN+rVV10."}, {"quantity": "segregation energy to the fourth atomic layer (under a dimer row)", "definition": "As for the value before, at this site.", "eV": {"r²SCAN+rVV10": 0.28, "HSE06-D3(BJ)": 0.26, "rev-vdW-DF2": 0.27, "RPBE": 0.29}, "agreement": "The slab's 3 methods with dispersion agree on the sign, and span 0.02 eV, or 7% of r²SCAN+rVV10's value. RPBE, without dispersion, has the same sign as r²SCAN+rVV10."}, {"quantity": "segregation energy to the sixth atomic layer", "definition": "As for the value before, at this site.", "eV": {"r²SCAN+rVV10": -0.04, "HSE06-D3(BJ)": -0.05, "rev-vdW-DF2": -0.03, "RPBE": -0.04}, "agreement": "The slab's 3 methods with dispersion agree on the sign, and span 0.02 eV. RPBE, without dispersion, has the same sign as r²SCAN+rVV10."}], "notes": ["HSE06-D3(BJ)'s values are less sure, since the program warned of the state “In in the third atomic layer (between the dimer rows)” and the state “In in the fourth atomic layer (between the dimer rows)” (gap may close)."], "states": {"about": "All of these are r²SCAN+rVV10's, unless a key names another method. An atom's number is its place in the cell, and a bonded neighbour is any atom within about 1.3 times the sum of the covalent radii, which at a saddle can be a mere contact. Bader's charges are left out where their basins were doubtful, and on a slab with covalent bonds between like atoms, where their signs can mislead. Löwdin's are on another scale, and are too positive by the electrons that their orbitals miss, as their mean shows. Atoms' moments are Hirshfeld's. A slab's gap and edges are those of the whole thin slab at its k-points, surface states and underside included, so they aren't the material's own. Those points omit Γ, so they can overstate even the slab's gap, and serve only to compare states. The dipole is the whole cell's, and is positive where its positive end is on top.", "each": [{"state": "In in the second atomic layer", "formula": "InSi₂₀₇As₁₆H₃₂", "forms_relaxed_by_dft": 4, "bonded_neighbours_Å": {"In23": "Si38 2.56, Si39 2.65, As11 2.63, As7 2.63"}, "loewdin_charges_e": {"In23": 0.12, "mean of all atoms": 0.04}, "moments_muB": {"cell": 1.0, "Si39": 0.2, "As7": 0.13, "As11": 0.13}, "gap_eV": {"r²SCAN+rVV10": 0.29, "HSE06-D3(BJ)": 0.59}, "band_edges_from_the_vacuum_eV": {"r²SCAN+rVV10": {"highest_filled": -5.69, "lowest_empty": -5.4}, "HSE06-D3(BJ)": {"highest_filled": -5.9, "lowest_empty": -5.31}}, "dipole_e_Å": -0.7, "positions_Å": "As7 8.52 3.63 24.81; As11 8.52 7.91 24.82; In23 7.74 5.77 23.49; Si38 5.62 5.77 22.05; Si39 9.72 5.76 21.74"}, {"state": "In in the third atomic layer (between the dimer rows)", "formula": "InSi₂₀₇As₁₆H₃₂", "forms_relaxed_by_dft": 2, "bonded_neighbours_Å": {"In38": "Si23 2.54, Si22 2.54, Si54 2.63, Si58 2.63"}, "loewdin_charges_e": {"In38": -0.01, "mean of all atoms": 0.04}, "moments_muB": {"cell": 1.0, "Si54": 0.12, "Si58": 0.12, "In38": 0.11}, "gap_eV": {"r²SCAN+rVV10": 0.17, "HSE06-D3(BJ)": 0.39}, "band_edges_from_the_vacuum_eV": {"r²SCAN+rVV10": {"highest_filled": -5.72, "lowest_empty": -5.55}, "HSE06-D3(BJ)": {"highest_filled": -5.93, "lowest_empty": -5.54}}, "dipole_e_Å": -0.76, "positions_Å": "Si22 3.50 5.77 23.45; Si23 8.04 5.76 23.45; In38 5.77 5.77 22.32; Si54 5.77 3.77 20.60; Si58 5.77 7.76 20.60"}, {"state": "In in the third atomic layer (under a dimer row)", "formula": "InSi₂₀₇As₁₆H₃₂", "forms_relaxed_by_dft": 2, "bonded_neighbours_Å": {"In39": "Si59 2.49, Si55 2.50, Si24 2.51, Si23 2.59"}, "loewdin_charges_e": {"In39": 0.0, "mean of all atoms": 0.04}, "moments_muB": {"cell": 1.0, "Si23": 0.13, "In39": 0.13, "As11": 0.11}, "gap_eV": {"r²SCAN+rVV10": 0.26, "HSE06-D3(BJ)": 0.54}, "band_edges_from_the_vacuum_eV": {"r²SCAN+rVV10": {"highest_filled": -5.48, "lowest_empty": -5.21}, "HSE06-D3(BJ)": {"highest_filled": -5.65, "lowest_empty": -5.12}}, "dipole_e_Å": -0.62, "positions_Å": "Si23 7.73 5.75 23.39; Si24 11.53 5.76 23.44; In39 9.70 5.77 21.72; Si55 9.59 3.68 20.36; Si59 9.59 7.85 20.35"}, {"state": "In in the fourth atomic layer (between the dimer rows)", "formula": "InSi₂₀₇As₁₆H₃₂", "forms_relaxed_by_dft": 2, "bonded_neighbours_Å": {"In58": "Si74 2.54, Si75 2.54, Si42 2.59, Si38 2.59"}, "loewdin_charges_e": {"In58": -0.01, "mean of all atoms": 0.04}, "moments_muB": {"cell": 1.0}, "gap_eV": {"r²SCAN+rVV10": 0.1, "HSE06-D3(BJ)": 0.27}, "band_edges_from_the_vacuum_eV": {"r²SCAN+rVV10": {"highest_filled": -5.64, "lowest_empty": -5.53}, "HSE06-D3(BJ)": {"highest_filled": -5.81, "lowest_empty": -5.54}}, "dipole_e_Å": -0.63, "positions_Å": "Si38 5.78 5.64 22.31; Si42 5.75 9.74 22.31; In58 5.77 7.69 20.72; Si74 3.80 7.71 19.11; Si75 7.73 7.67 19.11"}, {"state": "In in the fourth atomic layer (under a dimer row)", "formula": "InSi₂₀₇As₁₆H₃₂", "forms_relaxed_by_dft": 2, "bonded_neighbours_Å": {"In59": "Si43 2.49, Si76 2.49, Si39 2.49, Si75 2.57"}, "loewdin_charges_e": {"In59": -0.04, "mean of all atoms": 0.04}, "moments_muB": {"cell": 1.0, "Si75": 0.16, "In59": 0.13}, "gap_eV": {"r²SCAN+rVV10": 0.21, "HSE06-D3(BJ)": 0.46}, "band_edges_from_the_vacuum_eV": {"r²SCAN+rVV10": {"highest_filled": -5.6, "lowest_empty": -5.38}, "HSE06-D3(BJ)": {"highest_filled": -5.8, "lowest_empty": -5.34}}, "dipole_e_Å": -0.71, "positions_Å": "Si39 9.53 5.62 21.78; Si43 9.54 9.76 21.79; In59 9.65 7.69 20.41; Si75 7.41 7.68 19.14; Si76 11.76 7.69 19.09"}, {"state": "In in the sixth atomic layer", "formula": "InSi₂₀₇As₁₆H₃₂", "forms_relaxed_by_dft": 2, "bonded_neighbours_Å": {"In87": "Si71 2.51, Si75 2.52, Si103 2.52, Si102 2.60"}, "loewdin_charges_e": {"In87": -0.02, "mean of all atoms": 0.04}, "moments_muB": {"cell": 1.0, "Si102": 0.17, "In87": 0.11}, "gap_eV": {"r²SCAN+rVV10": 0.21, "HSE06-D3(BJ)": 0.44}, "band_edges_from_the_vacuum_eV": {"r²SCAN+rVV10": {"highest_filled": -5.63, "lowest_empty": -5.42}, "HSE06-D3(BJ)": {"highest_filled": -5.85, "lowest_empty": -5.4}}, "dipole_e_Å": -0.73, "positions_Å": "Si71 7.56 3.69 19.30; Si75 7.55 7.84 19.30; In87 7.67 5.76 17.88; Si102 5.58 5.77 16.34; Si103 9.72 5.76 16.41"}, {"state": "In in the ninth atomic layer", "formula": "InSi₂₀₇As₁₆H₃₂", "forms_relaxed_by_dft": 2, "bonded_neighbours_Å": {"In139": "Si123 2.51, Si151 2.51, Si155 2.53, Si122 2.58"}, "loewdin_charges_e": {"In139": -0.02, "mean of all atoms": 0.04}, "moments_muB": {"cell": 1.0, "Si122": 0.14, "In139": 0.11}, "gap_eV": {"r²SCAN+rVV10": 0.15, "HSE06-D3(BJ)": 0.37}, "band_edges_from_the_vacuum_eV": {"r²SCAN+rVV10": {"highest_filled": -5.56, "lowest_empty": -5.4}, "HSE06-D3(BJ)": {"highest_filled": -5.77, "lowest_empty": -5.4}}, "dipole_e_Å": -0.6, "positions_Å": "Si122 5.61 7.71 15.20; Si123 9.76 7.70 15.30; In139 7.76 7.68 13.78; Si151 7.68 5.63 12.33; Si155 7.67 9.76 12.34"}]}, "notes_on_the_results": {"doubts": ["As DFT relaxed the state “In in the third atomic layer (under a dimer row)”, As8–In39 and As11–In39 parted."]}, "run_times": ["a run of our DFT code that needed more memory, 16 runs (256 atoms): 478 to 2,013 s each on 16 vCPUs (AMD EPYC, Intel Xeon).", "r²SCAN+rVV10 relaxation in our DFT code, with the learned potential PET-MAD choosing the steps, 16 runs (256 atoms): 539 to 3,046 s each on 32 vCPUs (AMD EPYC, Intel Xeon).", "r²SCAN+rVV10 single point in our DFT code, with a search for lower electronic states, 16 runs (256 atoms): 337 to 1,512 s each on 16 vCPUs (AMD EPYC, AMD EPYC 9755, Intel Xeon, Intel Xeon 6975P-C).", "rev-vdW-DF2 single point in our DFT code, with a search for lower electronic states, 7 runs (256 atoms): 433 to 1,523 s each on 16 vCPUs (AMD EPYC, Intel Xeon).", "RPBE single point in our DFT code, with a search for lower electronic states, 7 runs (256 atoms): 356 to 2,466 s each on 16 vCPUs (AMD EPYC, Intel Xeon).", "HSE06-D3(BJ) single point in our DFT code, with a search for lower electronic states (256 atoms): 43 s on one H100.", "HSE06-D3(BJ) single point in our DFT code, with a search for lower electronic states, 6 runs (256 atoms): 817 to 3,966 s each on 32 vCPUs (AMD EPYC, Intel Xeon)."]}